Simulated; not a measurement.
{"material": "amorphous Hf₃₇Ta₃₁Al₂₅Zr₇ oxide", "nominal_atomic_percent": {"Al": 8.25, "Hf": 12.21, "O": 67.0, "Ta": 10.23, "Zr": 2.31}, "how_its_cells_were_made": "The learned potential PET-MAD-S 1.6 cooled 6 melts of about 98 atoms (starting temperature 4300 to 4500 K) at 95 to 98 K/ps, with its pressure corrected to DFT's, to 45% of their starting temperature, and then to 300 K in a few ps. VASP, in r²SCAN+rVV10 without spin, then relaxed each glass's atoms and volume at 0 K. Springs kept the hot anions from pairing. So fast a quench leaves more disorder than a real glass has, and the composition may really crystallise or unmix.", "cell": "Number 1 of 6. One cell's values scatter about the glass's.", "atoms_in_the_cell": {"Al": 8, "Hf": 12, "O": 65, "Ta": 10, "Zr": 2}, "structure": {"method": "A learned potential's quench, last relaxed in r²SCAN+rVV10 by our DFT code.", "cubic_cell_side_angstrom": 10.786, "positions_angstrom": {"Al": [[3.55, 9.09, 2.28], [8.11, 0.01, 10.59], [6.08, 9.37, 1.53], [7.88, 4.21, 2.71], [3.76, 7.1, 6.65], [6.82, 4.35, 7.41], [7.91, 7.57, 10.56], [7.65, 9.25, 7.96]], "Hf": [[6.22, 2.1, 4.96], [2.4, 5.88, 9.36], [9.83, 2.27, 1.58], [3.64, 3.62, 7.36], [3.43, 3.46, 3.88], [9.1, 6.17, 6.51], [0.5, 2.62, 5.38], [5.7, 1.81, 1.41], [10.49, 9.02, 7.42], [0.18, 5.77, 2.45], [1.78, 0.62, 2.6], [2.87, 2.4, 0.09]], "O": [[1.56, 9.65, 6.63], [5.98, 9.44, 8.57], [5.09, 2.32, 3.26], [3.95, 6.01, 0.05], [7.29, 8.15, 1.36], [2.72, 9.83, 3.73], [9.32, 0.54, 0.91], [2.51, 7.36, 5.42], [2.06, 9.69, 1.29], [5.23, 0.41, 5.32], [0.21, 10.21, 3.33], [9.0, 10.47, 7.71], [3.59, 0.99, 1.58], [2.69, 3.83, 9.34], [10.05, 3.61, 0.14], [3.13, 3.69, 1.76], [4.68, 3.35, 5.53], [3.21, 7.39, 2.48], [6.62, 0.09, 0.84], [7.01, 3.93, 4.21], [6.35, 7.58, 4.21], [0.34, 9.78, 9.17], [9.74, 7.28, 2.04], [8.86, 6.84, 4.69], [3.35, 9.58, 9.01], [1.33, 1.75, 6.89], [3.96, 7.1, 8.42], [7.25, 2.65, 6.86], [4.0, 1.7, 7.64], [8.33, 4.94, 8.13], [7.56, 2.83, 1.65], [4.62, 8.9, 0.6], [0.41, 5.51, 8.93], [1.47, 5.64, 0.95], [10.52, 4.64, 5.76], [7.82, 1.24, 9.35], [7.73, 1.08, 4.12], [0.2, 7.11, 6.61], [8.75, 7.83, 7.64], [4.86, 2.55, 10.68], [5.2, 9.55, 3.01], [7.14, 5.53, 6.12], [6.38, 7.13, 9.82], [2.16, 0.84, 9.73], [0.56, 6.99, 4.05], [8.22, 9.18, 9.86], [8.29, 9.46, 3.49], [4.61, 5.14, 3.18], [1.84, 5.02, 3.59], [10.08, 9.53, 5.5], [1.05, 1.92, 1.25], [10.32, 1.78, 3.57], [9.66, 4.28, 2.7], [5.25, 4.39, 8.06], [8.94, 6.16, 10.48], [4.51, 8.66, 6.22], [7.28, 5.86, 2.67], [2.22, 3.92, 5.66], [9.66, 1.4, 5.92], [2.07, 1.95, 4.1], [2.49, 5.67, 7.26], [1.83, 7.7, 10.07], [7.18, 9.44, 6.19], [4.67, 5.97, 5.7], [9.84, 2.89, 8.36]], "Ta": [[4.96, 8.27, 9.54], [9.68, 4.72, 9.53], [1.4, 5.78, 5.51], [8.23, 7.6, 3.09], [1.87, 9.54, 10.2], [6.02, 5.7, 4.47], [5.7, 9.41, 5.09], [9.37, 0.11, 4.3], [3.28, 5.69, 1.72], [8.68, 1.64, 7.74]], "Zr": [[1.23, 8.88, 4.7], [2.57, 0.44, 7.75]]}}, "density": {"method": "The volume that VASP's r²SCAN+rVV10 gave after the learned potential's quench.", "known_error": "It was 4% from the measured density (root mean square) in 45 oxide glasses and dense films.", "g_per_cm3": 7.13}, "thermal_conductivity": {"method": "Calculated by the harmonic theory of Allen and Feldman, in r²SCAN+rVV10 without spin, by our plane-wave PAW DFT code. That relaxed the cell's atoms again at its volume, to 0.003 eV/Å, and found its force constants by perturbation theory, at 500 eV and Γ. They were interpolated to 4×4×4 wavevectors, with the long-ranged forces of the Born charges. A mode's diffusivity sums its couplings to the others by the heat flux, and we gave that sum's delta function a Gaussian's standard deviation of 1.2 meV, which is four spacings of the lower half of the modes. The modes have Bose–Einstein statistics, and the structure is frozen at every temperature. Anharmonicity, the long free paths of sound waves, any electrons' heat and a film's interfaces are left out.", "known_error": "It usually reads low, and it failed its check on films. For about 55 bulk oxide glasses at room temperature, it gave a median 0.8 of the measured value, and 0.65 to 1.1 for eight in ten. About a quarter of those were measured as diffusivities, which we multiplied by our own heat capacities. For 19 oxide and nitride films the median was 0.8 too, but that range was 0.5 to 1.6, and it predicted the changes between one laboratory's films no better than assuming none. In–Zn and In–Ga–Zn oxides read 0.45 to 0.75, and no oxide of Hf or Zr could be checked. Other temperatures are nearly unchecked, and the cold values can be much lower still, as Si₃N₄'s was at 100 K.", "cautions": ["Some of these results are doubtful; see the notes after them."], "at_300_k_w_per_m_k": 0.775, "along_x_y_and_z_at_300_k_w_per_m_k": [0.743, 0.823, 0.76], "by_temperature_w_per_m_k": {"100 K": 0.389, "150 K": 0.532, "200 K": 0.639, "250 K": 0.717, "300 K": 0.775, "400 K": 0.851, "500 K": 0.895, "600 K": 0.922}, "notes_on_the_results": {"cautions": ["In this cell, some interpolated modes away from Γ are imaginary, and are left out."]}}, "dielectric_response": {"method": "Perturbation theory in r²SCAN+rVV10 by our DFT code, on a shifted 2×2×2 mesh, with the ions' part from the harmonic modes at Γ. One soft mode can dominate that part in a cell.", "known_error": "These weren't themselves checked against measurements. In 356 oxide cells both constants were a median 2% above those of a method in VASP, whose static constant erred by about 25% against measured oxides. That one was 1.6 to 1.8 times too high for five of nine films with much La or Zr, and only 0.4 to 0.6 of the four highest measured constants, those of Nb₂O₅, SrTa₂O₆, LaLuO₃ and a bismuth borate.", "electronic_dielectric_constant": 3.89, "static_dielectric_constant": 16.1, "mean_born_charges_e": {"Al": 3.13, "Hf": 5.04, "O": -2.31, "Ta": 5.49, "Zr": 4.85}}, "run_times": ["r²SCAN+rVV10 relaxation, perturbation theory with a field and Allen–Feldman sums in our DFT code (97 atoms): 588 s on 16 vCPUs (AMD EPYC)."]}